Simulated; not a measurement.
{"series": "The residual resistivity of Mo2N (fcc metal with ordered N in half of its octahedral holes) with vacancies on sites of N", "what_changes": "their number", "about": "These values are gathered from the members' own records, and the series may have further members that aren't given here. A pair of members is compared in the methods that have both. The methods disagree on it if two put it in opposite orders, each by more than any stated margin, and it's otherwise too close to tell if one is within that margin. Signs are counted likewise. A percentage is null where the mean size is within the margin. Agreement between methods doesn't show that they're right.", "quantities": [{"quantity": "the residual resistivity, in µΩ·cm", "methods_and_checks": ["The Kubo–Greenwood formula on plane-wave DFT in VASP, with our own extrapolation from an added scattering rate η to none, in three random supercells of about 200 sites, with their atoms at rest after relaxations by a learned potential and then PBEsol. The cells' scatter leaves a value unsure by several per cent or more, in all the methods alike, so close members' order is unsure. We didn't calculate whether a crystal would hold so much disorder. We compared about 680 of our results with about 3 defects for each 100 sites, in PBEsol, with the dilute limit by another method and program, which they needn't match exactly. In hosts with ample carriers, about 530 defects with no spin gave a median of 0.99 times that limit, with four fifths between 0.78 and 1.22 times, and all between 0.3 and 2.5. Another 70 weak scatterers, whose limit is under 5 µΩ·cm, gave 0.8 to 2.3 times, and 34 that were run with spin 0.2 to 1.9. In semimetals and other hosts with few carriers, 46 gave 0.1 to 3.3 times. That leaves out the cases that we call unresolved and ten whose guests lay in another place, and no larger amount was compared. The functionals share these errors, so their spread is no bound on them. This method narrowly passed its lab check on crystals. r²SCAN (or PBEsol, for three with moments) was off by a factor of 1.32 on average, where our limit for passing is 1.35, against the measured residual resistivities of 21 crystals with 2 to 26% of vacancies or solutes. It gave 0.6 to 1.3 times the measured value, but 3.5 times for one nitride whose perfect crystal is unstable. It put in the right order all ten pairs that differ only in amount, and whose measured values differ by over 20%. None had interstitials or exchanged atoms, and none was of NiAl, TiN, Ru, Mo, Rh or Ir."], "members": [{"member": "3.1 for each 100 of all its sites, which is 9% of its N sites", "note": "The perfect crystal should give zero, but gives 6.6 µΩ·cm in r²SCAN, 7.0 µΩ·cm in PBEsol and 7.0 µΩ·cm in LDA, as the fit can take low transitions between a crystal's own bands for scattering, and a distorted host may truly scatter. This value may be too high by about as much. Even with no defects, the shaken crystal's atoms ended 0.11 Å (rms) from the sites that another functional gave, so the host is unstable, or its structure depends on the functional. Its own distortion is in these values and in the perfect crystal's. Even the perfect crystal changed its shape by 3% as it relaxed, from the one that another functional gave, and so may no longer have the named structure.", "r²SCAN": 56.5, "PBEsol": 55.4, "LDA": 55.4}, {"member": "6.2 for each 100 of all its sites, which is 19% of its N sites", "note": "The perfect crystal should give zero, but gives 6.6 µΩ·cm in r²SCAN, 7.0 µΩ·cm in PBEsol and 7.0 µΩ·cm in LDA, as the fit can take low transitions between a crystal's own bands for scattering, and a distorted host may truly scatter. This value may be too high by about as much. Even with no defects, the shaken crystal's atoms ended 0.11 Å (rms) from the sites that another functional gave, so the host is unstable, or its structure depends on the functional. Its own distortion is in these values and in the perfect crystal's. Even the perfect crystal changed its shape by 3% as it relaxed, from the one that another functional gave, and so may no longer have the named structure.", "r²SCAN": 70.7, "PBEsol": 68.0, "LDA": 67.7}, {"member": "12.0 for each 100 of all its sites, which is 36% of its N sites", "note": "Even with no defects, the shaken crystal's atoms ended 0.11 Å (rms) from the sites that another functional gave, so the host is unstable, or its structure depends on the functional. Its own distortion is in these values and in the perfect crystal's. Even the perfect crystal changed its shape by 3% as it relaxed, from the one that another functional gave, and so may no longer have the named structure. A cell changed its shape by 3%, which a film's surroundings might not allow.", "r²SCAN": 81.5, "PBEsol": 79.2, "LDA": 78.9}], "agreement": {"margin": 2.0, "all methods": {"on_each_member's_sign": {"agree": 3, "disagree": 0}, "on_each_pair's_order": {"agree": 3, "disagree": 0}}, "PBEsol against r²SCAN": {"on_each_member's_sign": {"agree": 3, "disagree": 0}, "on_each_pair's_order": {"agree": 3, "disagree": 0}, "mean_difference": -2.03, "mean_absolute_difference_as_percent_of_the_mean_size": 2.9, "mean_absolute_difference_in_changes_between_members_as_percent_of_their_mean_size": 6.4}, "LDA against r²SCAN": {"on_each_member's_sign": {"agree": 3, "disagree": 0}, "on_each_pair's_order": {"agree": 3, "disagree": 0}, "mean_difference": -2.23, "mean_absolute_difference_as_percent_of_the_mean_size": 3.2, "mean_absolute_difference_in_changes_between_members_as_percent_of_their_mean_size": 7.6}}}]}